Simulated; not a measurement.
{"what": "The least recoil energy that knocks N off a surface, as in sputtering and in the ion step of plasma atomic layer etching", "surface": "bare Mo(110), then modified (added N: 3 in the cell, or 3.6 per nm²)", "kick": "It's given to the N atom, along the outward normal.", "series": "Other records change the material, its ending, the modifier, its coverage, the kicked atoms or the angle.", "method": "Born–Oppenheimer molecular dynamics in plane-wave PAW DFT, with r²SCAN in VASP, a cutoff of 400 eV and no dipole correction. It has a shifted 2×2 mesh, Gaussian smearing of 0.2 eV, whose free energy it follows, and the PAW files Mo and N.", "search": "The kicked atoms are given one common velocity, and the rest start still, at 0 K. Velocity Verlet moves them on VASP's forces, with no thermostat and a time step that keeps each move under about 0.1 Å. As bonds stretch, the electrons are solved again from spin-polarised starts, and a lower state is taken. A trial near the threshold then goes back to about where that state became the lower. The energy that it still gains is added to the outward motion of the kicked atoms and their ligands. A trial ends once the leading atom has turned back, or has come clear, with whatever it carries, by 2.5 Å more than the covalent radii's sum and at least 4 Å, or by 0.8 Å less once it's over the whole slab and pulled by under 0.2 eV/Å. One that does neither in 1.6 ps or 700 steps, or that nears the slab's next image, counts as not leaving. One that is clear counts as leaving if it has energy to spare. That is its kinetic energy along the normal, less the binding that remains and the numerical drift of the total energy, of which a hot molecule, or one with atoms that weren't kicked, is charged only its rise's share. The binding comes from the slab and the fragment calculated apart, each neutral and as it stands. Kicks are tried until one that takes it off and one that doesn't lie within 6%. That assumes that a stronger kick never does less, which can fail where the atom runs into others or can take them with it. Where that seemed likely, a weaker kick was tried too.", "limits": "This is one site and one direction, and counts only the first flight. What leaves is taken to be neutral, and the electrons stay in their lowest state that was found. Their total spin is free to change, which a real flight may be too quick for, and would then cost more. There are no vibrations, which would spread the threshold, and no spin–orbit coupling, which would lower it for a heavy open-shell atom. It isn't the ion energy at which sputtering begins, since an ion passes on only part of its energy, and that has to be turned outwards.", "check_against_measurements": "Three thresholds in r²SCAN were checked against electron-beam damage. A threshold's largest part is the energy to free an atom, which was checked by 24 elements' cohesive energies, without zero-point or spin–orbit terms. In r²SCAN those are a mean of 0.36 eV (6%) off, and the differences between elements 0.51 eV (25%), of which 94% have the right sign. The three thresholds meet the marks that were set beforehand, but those differences miss theirs, of 20%, so a comparison between elemental solids is rough. Its bonds to other elements weren't checked.", "slab": "Mo₆₀N₃, over 84 Å². The slab was cut from the bulk crystal, with 5 atomic layers. The lowest 2 are held at the bulk's places. The modified layer is the lowest, in r²SCAN+rVV10 in our DFT code, of those that learned potentials proposed after 6,840 trial structures. A plasma leaves a layer that is less ordered, and often thicker. Its lattice is r²SCAN+rVV10's, from our DFT code. Its free atoms were relaxed in r²SCAN in VASP, to a largest force of 0.04 eV/Å.", "threshold_in_r²SCAN": {"eV": 7.11, "between_eV": [6.915, 7.295], "found": "as the middle of those two kicks, to within 2.7%", "the_N_leaves_just_above_it_as": "N", "ratio_to_the_frozen_removal_energy": 1.03}, "the_kicked_atoms": {"about": "In r²SCAN, before the kick. Bonds are judged by distance, up to 1.25 times the covalent radii's sum, but none is counted between a compound's cations, and only one for an H on a non-metal. Bader's charges scatter by about 0.1 e between like atoms.", "kicked_mass_Da": 14.0, "depth_of_the_N_under_the_highest_atom_Å": 0.0, "bonds_to_the_rest_Å": {"N–Mo": [1.96, 1.96, 2.17]}, "Bader_charges_e": {"the_kicked_N": -1.15, "mean_of_the_atoms_that_hold_it": {"Mo": 0.3}}}, "frozen_removal_energy": {"about": "The energy to take the kicked atoms far away with every atom frozen, theirs and the slab's, as single points on the r²SCAN structure. The slab and the free atoms are each neutral, and each the lowest that a few starting spins led to. The other methods start from r²SCAN's electronic states, and only rVV10 has long-range dispersion. Nothing relaxes, so it's more than a desorption energy.", "eV": {"r²SCAN": 6.92, "r²SCAN+rVV10": 7.03, "PBEsol": 7.67, "RPBE": 6.67}, "the_methods": "agree that it costs energy", "spread_eV": 1.0, "spread_%_of_r²SCAN's": 14.5, "moments_in_r²SCAN_μB": {"free N": 3, "the slab that is left": 0.01}}, "trials_in_r²SCAN": [{"kick_eV": 6.915, "outcome": "the N turned back", "after_fs": 116, "steps_calculated": 57, "highest_rise_Å": 2.24, "gained_by_changes_of_spin_state_eV": 0.01, "drift_of_the_total_energy_%_of_the_kick": 0.3}, {"kick_eV": 7.295, "outcome": "N leaves", "after_fs": 65, "steps_calculated": 39, "highest_rise_Å": 2.64, "kinetic_energy_along_the_normal_eV": 0.3, "binding_that_remains_eV": 0.11, "spare_eV": 0.17, "gained_by_changes_of_spin_state_eV": 0.01, "drift_of_the_total_energy_%_of_the_kick": 0.4}, {"kick_eV": 9.981, "outcome": "N leaves", "after_fs": 32, "steps_calculated": 34, "highest_rise_Å": 2.58, "kinetic_energy_along_the_normal_eV": 3.1, "binding_that_remains_eV": 0.11, "spare_eV": 2.95, "gained_by_changes_of_spin_state_eV": 0.01, "drift_of_the_total_energy_%_of_the_kick": 0.4}], "the_slowest_flight_that_left": {"about": "In r²SCAN, after the kick of 7.295 eV. The rise, the kinetic energy and the pull are along the normal, for the centre of mass of the kicked atoms with any ligands that hung on them, less any that have broken away. Their moment is that within the PAW spheres, which hold only part of it.", "columns": ["fs", "rise_Å", "kinetic_energy_eV", "the_cell's_potential_energy_eV", "pull_back_eV_per_Å", "moment_μB"], "rows": [[5.59, 0.53, 5.52, 1.78, 5.52, 0.0], [12.78, 1.06, 2.52, 4.72, 4.72, 0.81], [24.02, 1.58, 1.01, 6.16, 1.7, 1.54], [40.22, 2.07, 0.49, 6.65, 0.61, 1.77], [59.87, 2.52, 0.33, 6.82, 0.16, 1.87]], "hardest_pull_eV_per_Å": 6.01, "at_a_rise_of_Å": 0.8, "as_N_comes_clear": {"angle_from_the_normal_deg": 1, "kinetic_energy_of_its_sideways_motion_eV": 0.0, "kinetic_energy_of_the_slab_eV": 0.17, "largest_move_of_an_atom_of_the_slab_Å": 0.15}}, "least_energy_of_a_particle_that_could_give_the_kick": {"about": "By the kinematics of one elastic head-on collision, from the r²SCAN threshold. They hold only for one direct hit from behind the atom, as by an electron that has crossed a thin foil, and aren't thresholds for a plasma's ions.", "an_ion_eV": {"He": 10.3, "Ne": 7.34, "Ar": 9.24, "Kr": 14.5, "Xe": 20.4}, "an_electron_keV": 43.5}, "tests_of_the_method": {"The frozen removal energy in r²SCAN on a shifted 4×4 mesh": {"eV": 6.88, "difference_eV": -0.03, "difference_%": -0.5}, "The frozen removal energy in r²SCAN with harder or semicore PAW files at 600 eV": {"eV": 7.03, "difference_eV": 0.11, "difference_%": 1.6}}, "structure": {"about": "In Å, with atoms counted from 0.", "cell": [[10.428, 0.0, 0.0], [-3.792, 8.044, 0.0], [0.0, 0.0, 24.0]], "symbols": ["Mo", "Mo", "Mo", "Mo", "Mo", "Mo", "Mo", "Mo", "Mo", "Mo", "Mo", "Mo", "Mo", "Mo", "Mo", "Mo", "Mo", "Mo", "Mo", "Mo", "Mo", "Mo", "Mo", "Mo", "Mo", "Mo", "Mo", "Mo", "Mo", "Mo", "Mo", "Mo", "Mo", "Mo", "Mo", "Mo", "Mo", "Mo", "Mo", "Mo", "Mo", "Mo", "Mo", "Mo", "Mo", "Mo", "Mo", "Mo", "Mo", "Mo", "Mo", "Mo", "Mo", "Mo", "Mo", "Mo", "Mo", "Mo", "Mo", "Mo", "N", "N", "N"], "positions": [[-0.474, 4.692, 2.0], [0.0, 7.373, 2.0], [1.422, 0.67, 2.0], [1.896, 3.352, 2.0], [2.37, 6.033, 2.0], [4.266, 2.011, 2.0], [4.74, 4.692, 2.0], [5.214, 7.373, 2.0], [6.636, 0.67, 2.0], [7.11, 3.352, 2.0], [-2.844, 6.033, 2.0], [-0.948, 2.011, 2.0], [0.948, 5.362, 4.223], [5.214, 0.0, 4.223], [2.844, 1.341, 4.223], [3.318, 4.022, 4.223], [3.792, 6.703, 4.223], [5.688, 2.681, 4.223], [6.162, 5.362, 4.223], [0.0, 0.0, 4.223], [8.058, 1.341, 4.223], [-1.896, 4.022, 4.223], [-1.422, 6.703, 4.223], [0.474, 2.681, 4.223], [2.377, 6.022, 6.435], [6.627, 0.671, 6.459], [4.258, 2.026, 6.434], [4.746, 4.697, 6.459], [5.206, 7.389, 6.434], [7.117, 3.34, 6.435], [-2.852, 6.034, 6.459], [1.429, 0.659, 6.435], [-0.941, 2.016, 6.459], [-0.482, 4.707, 6.434], [0.007, 7.378, 6.459], [1.888, 3.352, 6.459], [3.79, 6.706, 8.717], [8.056, 1.34, 8.669], [5.693, 2.683, 8.724], [6.166, 5.349, 8.622], [0.005, 0.002, 8.724], [-1.898, 4.025, 8.717], [-1.424, 6.703, 8.669], [2.842, 1.343, 8.717], [0.478, 2.667, 8.623], [0.953, 5.364, 8.724], [5.218, -0.014, 8.622], [3.316, 4.022, 8.669], [5.26, 7.274, 10.786], [-0.941, 2.028, 10.89], [7.083, 3.413, 10.874], [-2.865, 6.042, 10.89], [1.395, 0.732, 10.874], [-0.427, 4.593, 10.786], [0.007, 7.39, 10.89], [4.313, 1.912, 10.786], [1.875, 3.361, 10.89], [2.343, 6.095, 10.874], [6.615, 0.679, 10.89], [4.747, 4.709, 10.89], [2.19, -0.96, 11.971], [3.138, 4.403, 11.971], [4.086, 9.766, 11.971]], "held_atoms": [0, 1, 2, 3, 4, 5, 6, 7, 8, 9, 10, 11, 12, 13, 14, 15, 16, 17, 18, 19, 20, 21, 22, 23], "kicked_atoms": [60], "direction_of_the_kick": [0, 0, 1], "moves_of_over_0.2_Å_by_the_end_of_the_trial_at_7.295_eV": {"N 60": [0.04, -0.06, 2.64]}}, "run_times": ["r²SCAN relaxation in VASP (63 atoms): 882 s on 32 vCPUs (AMD EPYC).", "single point in VASP (r²SCAN), 8 runs (62 to 63 atoms): 557 to 1,613 s each on 32 vCPUs (AMD EPYC, Intel Xeon).", "single points of a free atom or molecule in VASP, in several spin states (r²SCAN), 2 runs (1 atoms): 18 to 43 s each on 16 vCPUs (AMD EPYC, Intel Xeon).", "a leg of a r²SCAN trajectory in VASP, 6 runs (63 atoms): 1,509 to 4,604 s each on 32 vCPUs (AMD EPYC, Intel Xeon).", "single points in VASP (r²SCAN, r²SCAN+rVV10, PBEsol, RPBE), 2 runs (62 to 63 atoms): 390 to 451 s each on 32 vCPUs (Intel Xeon).", "single points of a free atom or molecule in VASP, in several spin states (r²SCAN, r²SCAN+rVV10, PBEsol, RPBE) (1 atoms): 28 s on 16 vCPUs (AMD EPYC).", "r²SCAN single point in VASP, with Bader's charges by critic2 (63 atoms): 227 s on 32 vCPUs (AMD EPYC)."]}